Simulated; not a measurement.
{"formula": "Cu2SnSe2S", "space_group": "Cmc2_1", "property": "Seebeck coefficient against doping and temperature", "of": {"carriers": "electrons"}, "method": {"name": "Boltzmann equation at a constant relaxation time, on r²SCAN's bands with spin–orbit coupling", "program": "The DFT code and BoltzTraP2 26.3.1", "known_error": "In our tests on six undoped semimetals at 300 K, it had the wrong sign in four, and missed the measured coefficients by 9 to 177 μV/K. In later tests with the DFT code on ScAs and WSi₂, whose bands overlap by over 1 eV, it had the right signs, and missed their small coefficients by up to 7 μV/K. In our tests on 18 doped crystals with gaps under 1 eV in r²SCAN, it missed 76 measured coefficients by 24 μV/K in the median, and nine in ten by under 100."}, "notes": ["BoltzTraP2 interpolated the bands from 158 k-points that symmetry leaves distinct, and misses further points near the edges by about 2 meV.", "The undoped values hang on the gap, and the coefficient above all on the assumption that electrons and holes have the same relaxation time.", "Each mass is that of one parabolic band with as many electrons and the same conductivity or Seebeck coefficient. Those are of the electrons alone, and count the undoped crystal's own among them.", "The values without an axis are for grains of all orientations side by side.", "While one sign of carrier conducts, the coefficient depends on how the relaxation time changes with energy, and not on its length. The second set of values has scattering in proportion to the density of states, which in doped crystals missed measurements by more, nearly always falling short, and sometimes had the wrong sign.", "Doping only moves the Fermi level in the static crystal's bands, which is crude at 10²¹ per cm³. Phonon drag and polarons are left out, and whether the crystal can be so doped or so heated isn't calculated.", "The remaining notes are on the crystal's structure and ground state.", "r²SCAN puts Cu's and Ag's filled d levels too high, so such a compound's gap is typically 0.6 to 1.1 eV too narrow, and can close."], "caution": "Some of these results are doubtful; see the notes after them.", "structure": {"cell": {"a": 11.882, "b": 6.837, "c": 6.547}, "sites": [["Cu", "8b", 0.159, 0.1734, 0], ["Sn", "4a", 0, 0.3231, 0.5046], ["Se", "8b", 0.1769, 0.1563, 0.6335], ["S", "4a", 0, 0.3218, 0.115]], "relaxed_in": "r²SCAN", "starting_structure": "a calculated one from the Alexandria database"}, "values": {"net_doping_per_cm3": [1e+18, 1e+19, 1e+20, 1e+21], "seebeck_coefficient_microvolt_per_K": {"300 K": [-87, -74, -76, -45], "600 K": [-78, -102, -134, -78], "900 K": [-70, -82, -146, -100]}, "seebeck_coefficient_with_scattering_by_density_of_states_microvolt_per_K": {"300 K": [-75, -23, 75, 9], "600 K": [-53, -39, 38, 62], "900 K": [-41, -37, 1, 85]}, "seebeck_coefficient_by_axis_microvolt_per_K": {"a": {"300 K": [-113, -81, -77, -38], "600 K": [-116, -128, -133, -73], "900 K": [-125, -132, -162, -100]}, "b": {"300 K": [-66, -69, -78, -52], "600 K": [-57, -87, -138, -87], "900 K": [-59, -72, -147, -108]}, "c": {"300 K": [-95, -74, -74, -43], "600 K": [-77, -101, -130, -72], "900 K": [-53, -66, -137, -94]}}, "conductivity_over_relaxation_time_1e18_per_ohm_m_s": {"300 K": [0.72, 1.8, 7.7, 35], "600 K": [2.0, 2.4, 6.6, 30], "900 K": [4.1, 4.2, 6.1, 25]}, "conductivity_over_relaxation_time_by_axis_1e18_per_ohm_m_s": {"a": {"300 K": [0.42, 1.2, 5.6, 24], "600 K": [1.3, 1.6, 4.7, 21], "900 K": [2.6, 2.7, 4.2, 17]}, "b": {"300 K": [0.8, 1.8, 7.5, 37], "600 K": [2.2, 2.4, 6.6, 33], "900 K": [4.4, 4.5, 6.3, 27]}, "c": {"300 K": [0.92, 2.3, 10, 45], "600 K": [2.6, 3.1, 8.6, 38], "900 K": [5.4, 5.5, 7.8, 31]}}, "undoped_seebeck_coefficient_microvolt_per_K": {"300 K": -78, "600 K": -75, "900 K": -69}, "undoped_seebeck_coefficient_with_scattering_by_density_of_states_microvolt_per_K": {"300 K": -83, "600 K": -55, "900 K": -42}, "undoped_seebeck_coefficient_by_axis_microvolt_per_K": {"a": {"300 K": -108, "600 K": -114, "900 K": -124}, "b": {"300 K": -52, "600 K": -53, "900 K": -57}, "c": {"300 K": -88, "600 K": -74, "900 K": -52}}, "undoped_conductivity_over_relaxation_time_1e18_per_ohm_m_s": {"300 K": 0.65, "600 K": 2.0, "900 K": 4.1}, "undoped_conductivity_over_relaxation_time_by_axis_1e18_per_ohm_m_s": {"a": {"300 K": 0.38, "600 K": 1.3, "900 K": 2.6}, "b": {"300 K": 0.75, "600 K": 2.1, "900 K": 4.4}, "c": {"300 K": 0.84, "600 K": 2.6, "900 K": 5.3}}, "undoped_carriers_of_each_sign_per_cm3": {"300 K": 2.7e+18, "600 K": 1.4e+19, "900 K": 5.2e+19}, "fermi_level_above_the_conduction_band_bottom_eV": {"300 K": [0.05, 0.12, 0.31, 0.47], "600 K": [0.1, 0.13, 0.26, 0.45], "900 K": [0.12, 0.13, 0.2, 0.41]}, "conductivity_mass_in_electron_masses": {"300 K": [0.13, 0.16, 0.36, 0.8], "600 K": [0.22, 0.24, 0.43, 0.93], "900 K": [0.47, 0.48, 0.59, 1.1]}, "seebeck_mass_in_electron_masses": {"300 K": [0.11, 0.12, 0.57, 1.5], "600 K": [0.2, 0.22, 0.57, 1.3], "900 K": [0.51, 0.52, 0.69, 1.2]}, "highest_power_factor_over_relaxation_time_1e10_W_per_m_K2_s": {"300 K": 9.3, "600 K": 22, "900 K": 28}, "doping_at_that_power_factor_per_cm3": {"300 K": 4e+20, "600 K": 5e+20, "900 K": 6e+20}, "seebeck_coefficient_at_that_power_factor_microvolt_per_K": {"300 K": -68, "600 K": -107, "900 K": -126}, "gap_of_these_bands_eV": 0.02}, "ground_state": {"method": "r²SCAN", "program": "dft", "energy_above_hull_meV_per_atom": 40, "magnetic_order": "none"}, "notes_on_the_results": {"notes": ["The undoped crystal's own electrons and holes change the coefficient by 10 μV/K or more up to 10¹⁸ per cm³ at 300 K, up to 10¹⁹ at 600 K and up to 10²⁰ at 900 K, and the second set's often at heavier doping and lower temperature too. Those values hang on the gap, and on giving electrons and holes the same relaxation time. r²SCAN usually makes a gap too narrow. HSE06 gives these bands a gap of 0.43 eV.", "The bands have a gap of 0.02 eV, against a gap or overlap of under 0.05 eV without spin–orbit coupling. A narrow gap or an overlap can change much with the method, and these results with it.", "Within 0.3 eV of their bottom, the conduction bands have minima at Γ (one valley).", "If the real crystal has a gap, even HSE06 may leave it too narrow or closed, since the structure was relaxed without one, which can move the bonds that set it.", "The highest power factor is sought among the dopings of 10¹⁷ to 10²¹ per cm³ that give the coefficient the carriers' own sign, and leave the Fermi level within 0.5 eV of the gap. At 300 K its coefficient is under 100 μV/K in size, so the carriers' own conduction of heat would leave a poor thermoelectric."]}, "run_times": {"this_property": ["r²SCAN+SOC single point with band energies, 4 runs (12 atoms, 200 k-points): from 39 s (bands at 18 k-points) to 86 s (bands at 102 k-points) on 16 vCPUs (AMD EPYC), summing to 3.9 min.", "BoltzTraP2, band interpolation and Boltzmann transport (12 atoms, 14 bands, 158 irreducible k-points): 11 s on 4 vCPUs (AMD EPYC).", "BoltzTraP2, band interpolation and search for valleys (12 atoms, 14 bands, 158 irreducible k-points): 9 s on 4 vCPUs (AMD EPYC).", "Together these used 64 vCPU-minutes."]}}